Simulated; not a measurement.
{"formula": "La4S3", "space_group": "R-3m", "property": "magnetic moments under pressure", "method": {"name": "r²SCAN+rVV10, from cells of slightly less and more volume with the shape and atoms relaxed, at 0 K", "program": "dft", "known_error": "In our tests of r²SCAN on three strongly magnetic metals, the net moment's fall with pressure was within 12% of the measured one in two of them, but three times too small in YFe₂, and in 29 crystals whose d ln m/d ln V was 1 or more, another meta-GGA found no magnetic order in half, and typically differed by a factor of two in the rest."}, "notes": ["Its molecules, chains or layers are only weakly bound to one another, so the modulus, and any slope per GPa, is rough."], "caution": "The crystal's structure or ground state is in some doubt; see the notes after the results.", "values": {"log_moment_slope_with_log_volume": 1.44, "hydrostatic_bulk_modulus_GPa": 57.5}, "structure": {"cell": {"a": 4.116, "c": 40.721}, "sites": [["La", "6c", 0, 0, 0.1249], ["La", "6c", 0, 0, 0.376], ["S", "3a", 0, 0, 0], ["S", "6c", 0, 0, 0.2495]], "relaxed_in": "r²SCAN+rVV10", "starting_structure": "a calculated one from the Alexandria database"}, "ground_state": {"method": "r²SCAN+rVV10", "program": "dft", "energy_above_hull_meV_per_atom": 68, "magnetic_order": "antiferromagnetic"}, "notes_on_the_results": {"notes": ["With 2% less and more volume (steps of 0.02 in ln V), and the shape and atoms relaxed, in the same magnetic order, the pressure changes by +1.20 and −1.11 GPa, which is a bulk modulus of 57.5 GPa. Each 1% of volume changes a by 0.35% and c by 0.31%.", "The integral of the spin density's size, which is 0.24 μB per atom, changes by −3.17% when squeezed and by +2.58% when stretched, so d ln m/d ln V is 1.44.", "The remaining notes are on the crystal's structure and ground state.", "Only some starts reach its moments, and DFT often gives such a metal moments that the real one lacks, so this one's may not be real."]}, "run_times": {"this_property": ["r²SCAN+rVV10 relaxation in a fixed cell, 5 runs (7 atoms, 432 k-points, spin-polarised): from 11 s (1 step) to 55 s (2 steps) on 16 vCPUs, summing to 3.2 min."]}}